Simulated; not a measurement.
{"formula": "Na3LaNd2Te6", "space_group": "C2/m", "property": "band gap", "method": {"name": "HSE06, without phonons or spin–orbit coupling, but for the values that name the coupling", "program": "our DFT code", "known_error": "In our tests on six semiconductors with 4f electrons in the core, HSE06's gap was narrower than the measured one, mostly an edge of absorption, by 0.35 eV on average and by up to 0.6."}, "notes": ["HSE06's band edges were sought on its k-mesh, at points where the ground state's bands lie at or near their edges, and where its own levels pointed to a narrower gap. So a place that symmetry doesn't fix is usually taken from those bands, and is only rough.", "Real 4f levels can lie within the gap, and absorb light below it.", "Coordinates of k are in the reciprocal axes of the conventional cell.", "The remaining notes are on the crystal's structure and ground state.", "Nd is calculated as trivalent, with its 4f electrons held in the core, so their moment and levels are left out. Its PAW file is pslibrary's, regenerated with an added f projector that was set by agreement with VASP.", "The ground state's values with spin–orbit coupling are our DFT code's without it, plus the changes that VASP finds in r²SCAN, since our DFT code can't add it with our PAW files that hold 4f electrons in the core."], "caution": "The crystal's structure or ground state is in some doubt; see the notes after the results.", "structure": {"cell": {"a": 7.878, "b": 13.65, "c": 7.872, "beta": 109.48}, "sites": [["Na", "2a", 0, 0, 0], ["Na", "4g", 0, 0.3344, 0], ["La", "2d", 0, 0.5, 0.5], ["Nd", "4h", 0, 0.1668, 0.5], ["Te", "4i", 0.244, 0, 0.7443], ["Te", "8j", 0.25, 0.3313, 0.7441]], "relaxed_in": "r²SCAN+rVV10", "starting_structure": "a calculated one from the Alexandria database"}, "values": {"band_gap_eV": 1.83, "gap_type": "indirect", "valence_top_at": "Γ", "conduction_bottom_at": "zone-boundary point k = (0, 1, 0)", "least_direct_gap_eV": 2.3, "least_direct_gap_at": "near k = (0, 0.79, 0)", "band_gap_with_spin_orbit_eV": 1.55, "least_direct_gap_with_spin_orbit_eV": 2.18}, "ground_state": {"method": "r²SCAN+rVV10", "program": "our DFT code", "energy_above_hull_meV_per_atom": 0, "band_gap_eV": 1.53, "band_gap_with_spin_orbit_eV": 1.25, "magnetic_order_without_4f_moments": "none"}, "notes_on_the_results": {"notes": ["The gap with spin–orbit coupling is HSE06's, less the 0.28 eV that the coupling takes from the gap in VASP's r²SCAN on this structure. That is only an estimate, and may be too wide, since VASP's band edges weren't searched for. The least direct gap with it is estimated in the same way. The coupling can't be added in our DFT code, since our PAW files with 4f electrons in the core are only scalar-relativistic.", "The remaining notes are on the crystal's structure and ground state.", "The ground state's band edges weren't searched for again with spin–orbit coupling, so its gap with that may be too wide."]}, "run_times": {"this_property": ["Our DFT code, HSE06 single point with band energies (12 atoms, 3×3×3 k-mesh, bands at 7 k-points): 4.8 min on 16 vCPUs (Intel Xeon)."]}}